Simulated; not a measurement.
{"formula": "Hf3GeO8", "space_group": "I-42m", "property": "point defect", "of": {"defect": "interstitial Hf"}, "method": {"name": "DD-RSH-CAM supercell at one k-point, with the atoms held where r²SCAN left them after a search in PBEsol, and corrected for its size", "program": "VASP 6.6.1, with our DFT code for the band gap and the permittivities, and pydefect 0.10.1 for the correction", "known_error": "This sort of defect wasn't checked systematically, but donors' levels deeper than 0.1 eV were 0.4 eV from measured ones on average, and anion vacancies' 0.2 eV."}, "notes": ["Charges from +4 to 0 were calculated, in a supercell of 60 atoms whose images lie 9.5 Å apart. There, at one mean-value k-point, away from Γ, VASP relaxed eleven defect structures with PBEsol, and then, with r²SCAN, the best at each charge that the defect held. A relaxation stops, often at its first step in the second functional, once it is predicted to gain under 4 meV more in the first or 8 meV in the second, and that gain is counted. One that runs out of steps may have up to 50 meV left. The size correction (after Kumagai and Oba) uses a static permittivity of 15 to 26 by axis.", "Each charge's spin was chosen in PBEsol, at a k-point that splits degenerate levels, so a higher one may be the true one. Only its likeliest places were calculated, so a lower one may have been missed. Only the nearest neighbours are listed, so longer bonds may be left out.", "The remaining notes are on the crystal's structure and ground state.", "The gap in r²SCAN is typically 20 to 30% too narrow, by our tests."], "caution": "Some of these results are doubtful; see the notes after them.", "structure": {"cell": {"a": 4.984, "c": 10.442}, "sites": [["Hf", "2a", 0, 0, 0], ["Hf", "4d", 0, 0.5, 0.25], ["Ge", "2b", 0, 0, 0.5], ["O", "8i", 0.1966, 0.1966, 0.1599], ["O", "8i", 0.2148, 0.2148, 0.4113]], "relaxed_in": "r²SCAN", "starting_structure": "a calculated one from the Materials Project"}, "values": {"host_band_gap_eV": 7.51, "stable_charges": [4, 3, 2, 0], "further_charges_may_be_stable": true, "transition_levels": [{"charges": "+4/+3", "above_valence_band_eV": 3.57, "below_conduction_band_eV": 3.94}, {"charges": "+3/+2", "above_valence_band_eV": 4.25, "below_conduction_band_eV": 3.26}, {"charges": "+2/0", "above_valence_band_eV": 5.16, "below_conduction_band_eV": 2.35}]}, "ground_state": {"method": "r²SCAN", "program": "our DFT code", "energy_above_hull_meV_per_atom": 12, "magnetic_order": "none"}, "notes_on_the_results": {"notes": ["VASP then ran DD-RSH-CAM on five of the defect's structures and on the perfect cell, with the atoms held. Those are the states that were stable in r²SCAN or might become so, and the hybrid hasn't tested any other charge. The valence-band top is the perfect cell's highest level, moved by r²SCAN's step from its k-point to the true top, and the gap of 7.5 eV is DD-RSH-CAM's by our DFT code. These values leave out spin–orbit coupling, which narrows the ground state's gap by 0.04 eV. DD-RSH-CAM's share of exact exchange falls from 100% at short range to 22% at long range, which is the inverse of the crystal's electronic permittivity, and is half way between at 0.3 Å. Where a band edge is made of d levels whose shell isn't full, DD-RSH-CAM's gap can be far too wide: by 1 to 3 eV in the monoxides from MnO to NiO (Liu et al., 2020, J. Phys.: Condens. Matter 32, 015502). In our tests it is 0.7 eV too wide in TiO₂, whose shell is empty, and in LiCoO₂, whose cobalt has no moment, it is 6.5 eV where HSE06 gives 4.2.", "As the Fermi level rises through the gap, the defect's charge goes from +4 to +3, then +2, then 0. (+4/+3) lies 3.57 eV above the valence-band top and 3.94 eV below the conduction-band bottom. (+3/+2) lies 4.25 eV above the valence-band top and 3.26 eV below the conduction-band bottom. (+2/0) lies 5.16 eV above the valence-band top and 2.35 eV below the conduction-band bottom. It takes more than one electron at once, but there the charge +1 lies 0.03 eV higher, so near that a negative U isn't shown. No negative state was found to be stable in the gap.", "Counting from the valence-band top, the study from r²SCAN's energies, in HSE06's gap of 6.4 eV, has (+4/+3) at 2.94 eV; (+3/+2) at 3.56 eV; (+2/+1) at 4.26 eV; (+1/0) at 4.31 eV. That puts (+4/+3) 3.45 eV, (+3/+2) 2.83 eV, (+2/+1) 2.13 eV and (+1/0) 2.07 eV below HSE06's conduction-band bottom.", "At a charge of +4, it has 8 O at 2.05 to 2.32 Å. At a charge of +3, with one unpaired electron and 50% of the atoms' spin on one Hf, it has 8 O at 2.10 to 2.30 Å. At a charge of +2, it has 8 O at 2.14 to 2.30 Å. At a charge of 0, it has 8 O at 2.14 to 2.59 Å and 1 Ge at 2.59 Å.", "At a charge of +1, DD-RSH-CAM leaves a force of 0.8 eV/Å, net of any in the perfect cell, on an atom of a localised state that misses being stable by 0.03 eV, so that state might gain up to some tenths of an eV by relaxing.", "Where Hf has a partly filled d or f shell, its levels are less sure, since its structures and spins are r²SCAN's, and a hybrid too can misplace such a shell. No run was made at a negative charge, since the search stops where PBEsol shows no level of the defect's own for more electrons, so such a state isn't ruled out."]}, "run_times": {"this_property": ["Our DFT code, r²SCAN DFPT permittivity and Born charges with their ground state (12 atoms, 75 k-points, further k-points of its own for the field's response): 17 s on 4 vCPUs (Intel Xeon 6975P-C).", "Our DFT code, RPA@r²SCAN dielectric matrix at one q-point with its ground state (12 atoms, 9 k-points, 1,164 empty bands, 150 eV screening cutoff): 25 s on 16 vCPUs (AMD EPYC).", "Our DFT code, DD-RSH-CAM single point (12 atoms, 75 k-points): 24 s on 16 vCPUs (AMD EPYC).", "Our DFT code, DD-RSH-CAM's screened stand-in single point with band energies (12 atoms, 75 k-points, bands at 6 k-points): 72 s on 16 vCPUs (AMD EPYC).", "Our DFT code, HSE06 single point with band energies (12 atoms, 75 k-points, bands at 6 k-points): 70 s on 16 vCPUs (AMD EPYC).", "Our DFT code, r²SCAN single point with band energies (12 atoms, 147 k-points, bands at 4 k-points): 12 s on 4 vCPUs (Intel Xeon Platinum 8259CL).", "Our DFT code, r²SCAN DFPT Γ-point phonons, permittivity and Born charges with their ground state (12 atoms, 75 k-points, further k-points of its own for the field's response): 65 s on 4 vCPUs (Intel Xeon 6975P-C).", "pydefect, finite-size charge corrections, 17 runs: 2 to 4 s each on 4 vCPUs, summing to 42 s.", "Its runs, timed or not, include those on the perfect crystal, and the semilocal search for the defect's structures."]}}